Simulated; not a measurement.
{"formula": "ScSe3", "space_group": "Cmcm", "property": "phonon spectrum", "method": {"name": "harmonic phonons by finite displacements in r²SCAN+rVV10", "program": "The DFT code for the forces and phonopy 4.13 for the interpolation, with our own scripts for the force constants and sums", "known_error": "In our tests on crystals that r²SCAN makes metals without moments, the entropy at 298 K was typically 2% from the measured one and at worst 13% too low (13 crystals), the highest optical frequency at Γ, without any longitudinal shift, typically 4% and at worst 14% (14), and the zone's boundary wasn't tested."}, "notes": ["The force constants are from frozen waves at 6 distinct wavevectors, on a superlattice that is at least 7 Å across. One 10.5 Å across wasn't run, since it might have passed our limits on one calculation's memory, time or number of runs. The softest waves were calculated again with more k-points.", "The electrons are smeared by 0.15 eV, which weakens any anomaly that comes from the Fermi surface.", "The sums over the modes are given whether or not the crystal survives to each temperature, and leave out anharmonicity, thermal expansion and the electrons' part.", "The k-points can move a metal's low modes far: in our tests a denser mesh raised one by half in one metal, and made a large imaginary one real in another.", "An instability that the Fermi surface causes between the calculated wavevectors could be missed, as could a weak one to a uniform strain.", "The Debye temperature is that of a Debye spectrum with the same mean frequency, and can lie far from the usual one, which rests on the sound waves.", "The dispersion's lines are in the reciprocal axes of the conventional cell, and run from Γ up to the wave that doubles the primitive cell. A point with * is interpolated, which is least sure for the lowest branches, and can make a real mode imaginary. On a superlattice under 10 Å across, a low mode with * can be off by half or more, as one was in our test of HfVGe.", "Wavevectors q are in the reciprocal axes of the conventional cell. After ≡ comes the shortest equivalent one."], "caution": "Some of these results are doubtful; see the notes after them.", "structure": {"cell": {"a": 3.785, "b": 23.4, "c": 3.805}, "sites": [["Sc", "4c", 0, 0.1722, 0.25], ["Se", "4c", 0, 0.2931, 0.25], ["Se", "4c", 0, 0.5753, 0.25], ["Se", "4c", 0, 0.9247, 0.25]], "relaxed_in": "r²SCAN+rVV10", "starting_structure": "a calculated one from the Alexandria database"}, "values": {"has_imaginary_modes": false, "highest_frequency_cm-1": 251, "optical_frequencies_at_gamma_cm-1": [43, 44, 64, 66, 90, 106, 107, 124, 125, 142, 179, 183, 184, 193, 194, 213, 213, 213, 215, 226, 230], "frequencies_at_zone_boundary_cm-1": {"q = (1, 0, 0) ≡ (0, 1, 0)": [17, 17, 37, 38, 38, 66, 67, 76, 106, 107, 124, 126, 148, 179, 184, 185, 194, 194, 216, 217, 218, 218, 232, 235], "q = (1/2, 1/2, 0)": [89, 96, 107, 112, 112, 113, 114, 116, 138, 138, 142, 142, 151, 151, 153, 153, 177, 178, 178, 180, 218, 218, 251, 251], "q = (1/2, 1/2, 1/2)": [90, 90, 99, 99, 105, 105, 110, 110, 122, 122, 128, 128, 141, 141, 155, 155, 156, 156, 193, 193, 196, 196, 200, 200], "q = (0, 0, 1/2)": [92, 92, 108, 108, 112, 112, 114, 114, 140, 140, 142, 142, 154, 154, 154, 154, 178, 178, 181, 181, 217, 217, 248, 248], "q = (1, 0, 1/2) ≡ (0, 1, 1/2)": [93, 93, 107, 107, 112, 112, 114, 114, 141, 141, 142, 142, 153, 153, 154, 154, 178, 178, 181, 181, 217, 217, 248, 248]}, "dispersion_cm-1": {"(ζ, 0, 0)": {"ζ = 0": [0, 0, 0, 43, 44, 64, 66, 90, 106, 107, 124, 125, 142, 179, 183, 184, 193, 194, 213, 213, 213, 215, 226, 230], "ζ = 1/4*": [48, 51, 56, 82, 90, 95, 102, 120, 121, 121, 128, 136, 166, 168, 173, 177, 185, 187, 197, 200, 212, 216, 228, 228], "ζ = 1/2*": [89, 96, 107, 111, 112, 112, 115, 117, 138, 139, 142, 142, 150, 152, 153, 153, 177, 177, 179, 180, 218, 218, 250, 251], "ζ = 3/4*": [50, 50, 62, 71, 91, 97, 102, 119, 121, 122, 126, 137, 167, 168, 174, 178, 189, 190, 201, 203, 214, 217, 229, 232], "ζ = 1": [17, 17, 37, 38, 38, 66, 67, 76, 106, 107, 124, 126, 148, 179, 184, 185, 194, 194, 216, 217, 218, 218, 232, 235]}, "(0, ζ, 0)": {"ζ = 0": [0, 0, 0, 43, 44, 64, 66, 90, 106, 107, 124, 125, 142, 179, 183, 184, 193, 194, 213, 213, 213, 215, 226, 230], "ζ = 1/4*": [6, 6, 13, 42, 43, 64, 66, 88, 106, 107, 124, 125, 143, 179, 183, 185, 193, 194, 213, 214, 214, 215, 226, 231], "ζ = 1/2*": [11, 11, 25, 41, 41, 65, 66, 83, 106, 107, 124, 126, 145, 179, 183, 185, 193, 194, 215, 215, 215, 216, 228, 233], "ζ = 3/4*": [15, 16, 35, 38, 39, 65, 67, 79, 106, 107, 124, 126, 147, 179, 184, 185, 193, 194, 216, 217, 217, 217, 231, 235], "ζ = 1": [17, 17, 37, 38, 38, 66, 67, 76, 106, 107, 124, 126, 148, 179, 184, 185, 194, 194, 216, 217, 218, 218, 232, 235]}, "(0, 0, ζ)": {"ζ = 0": [0, 0, 0, 43, 44, 64, 66, 90, 106, 107, 124, 125, 142, 179, 183, 184, 193, 194, 213, 213, 213, 215, 226, 230], "ζ = 1/8*": [24, 25, 45, 53, 65, 72, 76, 98, 111, 120, 123, 124, 147, 174, 182, 190, 195, 196, 206, 206, 211, 213, 226, 228], "ζ = 1/4*": [48, 50, 55, 82, 91, 100, 104, 119, 120, 122, 127, 135, 166, 168, 173, 177, 186, 187, 199, 203, 212, 216, 227, 227], "ζ = 3/8*": [74, 77, 79, 92, 112, 114, 117, 125, 136, 137, 148, 149, 149, 150, 162, 166, 168, 173, 193, 195, 217, 218, 238, 243], "ζ = 1/2": [92, 92, 108, 108, 112, 112, 114, 114, 140, 140, 142, 142, 154, 154, 154, 154, 178, 178, 181, 181, 217, 217, 248, 248]}}, "density_of_states": {"bin_width_cm-1": 20, "percent_of_modes": [0, 1, 3, 5, 10, 14, 13, 14, 11, 12, 12, 5, 1]}, "mean_frequency_cm-1": 147, "mean_frequency_by_element_cm-1": {"Sc": 183, "Se": 135}, "debye_temperature_of_the_mean_frequency_K": 282, "widest_gap_cm-1": 0, "zero_point_energy_meV_per_atom": 27.3, "vibrational_free_energy_meV_per_atom": {"50 K": 27, "100 K": 23, "200 K": 2, "298 K": -30, "600 K": -171, "1000 K": -419}, "vibrational_entropy_J_per_K_mol_atoms": {"50 K": 3.5, "100 K": 12.4, "200 K": 26.5, "298 K": 35.8, "600 K": 52.8, "1000 K": 65.4}, "isochoric_heat_capacity_J_per_K_mol_atoms": {"50 K": 8.0, "100 K": 17.3, "200 K": 22.6, "298 K": 23.8, "600 K": 24.7, "1000 K": 24.8}, "isochoric_specific_heat_at_298_K_J_per_g_K": 0.338, "mean_on_site_force_constant_N_per_m": {"Sc": 94, "Se": 94}, "rms_displacement_along_one_axis_at_298_K_Å": {"Sc": 0.089, "Se": 0.093}, "rms_displacement_along_one_axis_at_0_K_Å": {"Sc": 0.048, "Se": 0.043}, "rms_displacement_by_axis_at_298_K_Å": {"Sc": {"a": 0.087, "b": 0.093, "c": 0.087}, "Se": {"a": 0.091, "b": 0.096, "c": 0.091}}}, "ground_state": {"method": "r²SCAN+rVV10", "program": "dft", "energy_above_hull_meV_per_atom": 84, "magnetic_order": "none"}, "notes_on_the_results": {"notes": ["The zone's boundary is listed only where a wave doubles the cell. The softest mode there has 82% of its kinetic energy on Se and 18% on Sc, and moves the atoms mostly along c.", "The spectrum has no gap wider than 6 cm⁻¹.", "The displacements are rough, since they rest on long waves that slide layers, chains or molecules past one another."]}, "run_times": {"this_property": ["r²SCAN+rVV10 single point, 40 runs: from 11 s (8 atoms, 640 k-points) to 3.9 min (16 atoms, 320 k-points) on 16 vCPUs, summing to 58 min.", "phonopy, phonon spectrum and thermal properties from given force constants (8 atoms): 1 s on 4 vCPUs (AMD EPYC).", "phonopy, phonon density of states from given force constants (8 atoms): 1 s on 4 vCPUs (AMD EPYC).", "phonopy, phonon dispersion from given force constants (8 atoms): 2 s on 4 vCPUs (AMD EPYC).", "Together these used 15 vCPU-hours."]}}